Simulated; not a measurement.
{"series": "Core levels after adsorption of SiH3(NSi2H6) on the metals, nitrides and oxides that meet in selective deposition", "what_changes": "the surface", "about": "These values are gathered from the members' own records, and the series may have further members that aren't given here. A pair of members is compared in the methods that have both. The methods disagree on it if two put it in opposite orders, each by more than any stated margin, and it's otherwise too close to tell if one is within that margin. Signs are counted likewise. A percentage is null where the mean size is within the margin. Agreement between methods doesn't show that they're right.", "quantities": [{"quantity": "Si 2p3/2 binding energy from the Fermi level, in eV", "methods_and_checks": ["Plane-wave PAW DFT in VASP 6.6.1, as the difference of total energies with and without a core hole, corrected on a surface for the hole's periodic images. Each functional takes the same structure, which r²SCAN+rVV10 in our DFT code relaxed, mostly from a learned potential's proposal. Each element's binding energies are tied to one measured line, so the functionals' agreement on their size shows little, and it's their changes between members that test them. The runs have a frozen core, and on our test molecules r²SCAN's 2p shifts of Al, Si, P and S were on average 6 to 7% larger than all-electron PySCF's, by up to 0.6 eV, and some metals' were off by as large a share or more. A small shift whose initial- and final-state parts nearly cancel can be off by a larger one. A member with unlike atoms of an element gives the sort that its note names. Unless the quantity names an element, that atom can be of another element from one member to the next, as the one that binds comes first. Outside metals each face has its own zero, its vacuum level, so a change of binding energy between faces includes that of their potentials, and spectra wouldn't show it as it stands. Members can differ in their site and coverage, and their own records have the known errors."], "members": [{"member": "bare Cu(111)", "note": "2p3/2 of Si in SiH3(NSi2H6), bonded to 3 H and N, and to 3 Cu of the surface; its sort is unchecked against measurements", "r²SCAN": 100.83, "RPBE": 100.81, "PBEsol": 100.79}, {"member": "bare Co(0001)", "note": "2p3/2 of Si in SiH3(NSi2H6), bonded to 3 H and N, and to 3 Co of the surface; its sort is unchecked against measurements", "r²SCAN": 100.46, "RPBE": 100.44, "PBEsol": 100.41}, {"member": "Ru(0001), with a quarter layer of O in hcp hollows (2×2)", "note": "2p3/2 of Si in SiH3(NSi2H6), bonded to 3 H and N; the mean of 1 at 101.13 and 2 at 100.94 in r²SCAN; its sort is unchecked against measurements", "r²SCAN": 101.01, "RPBE": 100.99, "PBEsol": 100.9}, {"member": "bare Mo(110)", "note": "2p3/2 of Si in SiH3(NSi2H6), bonded to 3 H and N, and to 2 Mo of the surface; only 1 of the 3 such atoms; its own record has a doubt; its sort is unchecked against measurements", "r²SCAN": 100.46, "RPBE": 100.46, "PBEsol": 100.46}, {"member": "Mo(110), with half a layer of O in threefold hollows (2×1)", "note": "2p3/2 of Si in SiH3(NSi2H6), bonded to 3 H and N; the mean of 1 at 101.29 and 2 at 101.06 in r²SCAN; its sort is unchecked against measurements", "r²SCAN": 101.14, "RPBE": 101.12, "PBEsol": 101.0}, {"member": "bare W(110)", "note": "2p3/2 of Si in SiH3(NSi2H6), bonded to 3 H and N, and to 2 W of the surface; only 1 of the 3 such atoms; its own record has a doubt; its sort is unchecked against measurements", "r²SCAN": 100.52, "RPBE": 100.51, "PBEsol": 100.5}, {"member": "bare TiN(100)", "note": "2p3/2 of Si in SiH3(NSi2H6), bonded to 3 H and N, and to N of the surface; its sort is unchecked against measurements", "r²SCAN": 101.85, "RPBE": 101.7, "PBEsol": 101.62}], "agreement": {"margin": 0.1, "all methods": {"on_each_member's_sign": {"agree": 7, "disagree": 0}, "on_each_pair's_order": {"agree": 17, "disagree": 0, "too_close_to_tell": 4}}, "RPBE against r²SCAN": {"on_each_member's_sign": {"agree": 7, "disagree": 0}, "on_each_pair's_order": {"agree": 18, "disagree": 0, "too_close_to_tell": 3}, "mean_difference": -0.0343, "mean_absolute_difference_as_percent_of_the_mean_size": 0.0, "mean_absolute_difference_in_changes_between_members_as_percent_of_their_mean_size": 7.8}, "PBEsol against r²SCAN": {"on_each_member's_sign": {"agree": 7, "disagree": 0}, "on_each_pair's_order": {"agree": 17, "disagree": 0, "too_close_to_tell": 4}, "mean_difference": -0.0843, "mean_absolute_difference_as_percent_of_the_mean_size": 0.1, "mean_absolute_difference_in_changes_between_members_as_percent_of_their_mean_size": 16.6}}}, {"quantity": "shift from free SiH3(NSi2H6)'s Si bonded to 3 H and N, in eV", "methods_and_checks": ["Plane-wave PAW DFT in VASP 6.6.1, as the difference of total energies with and without a core hole, corrected on a surface for the hole's periodic images. Each functional takes the same structure, which r²SCAN+rVV10 in our DFT code relaxed, mostly from a learned potential's proposal. Each element's binding energies are tied to one measured line, so the functionals' agreement on their size shows little, and it's their changes between members that test them. The runs have a frozen core, and on our test molecules r²SCAN's 2p shifts of Al, Si, P and S were on average 6 to 7% larger than all-electron PySCF's, by up to 0.6 eV, and some metals' were off by as large a share or more. A small shift whose initial- and final-state parts nearly cancel can be off by a larger one. A member with unlike atoms of an element gives the sort that its note names. Unless the quantity names an element, that atom can be of another element from one member to the next, as the one that binds comes first. Outside metals each face has its own zero, its vacuum level, so a change of binding energy between faces includes that of their potentials, and spectra wouldn't show it as it stands. Members can differ in their site and coverage, and their own records have the known errors."], "members": [{"member": "bare Cu(111)", "note": "2p3/2 of Si in SiH3(NSi2H6), bonded to 3 H and N, and to 3 Cu of the surface; counted from free SiH3(NSi2H6)'s Si bonded to 3 H and N; its sort is unchecked against measurements", "r²SCAN": -1.48, "RPBE": -1.66, "PBEsol": -1.39}, {"member": "bare Co(0001)", "note": "2p3/2 of Si in SiH3(NSi2H6), bonded to 3 H and N, and to 3 Co of the surface; counted from free SiH3(NSi2H6)'s Si bonded to 3 H and N; its sort is unchecked against measurements", "r²SCAN": -1.68, "RPBE": -1.86, "PBEsol": -1.59}, {"member": "Ru(0001), with a quarter layer of O in hcp hollows (2×2)", "note": "2p3/2 of Si in SiH3(NSi2H6), bonded to 3 H and N; the mean of 1 at -0.81 and 2 at -1.00 in r²SCAN; counted from free SiH3(NSi2H6)'s Si bonded to 3 H and N; its sort is unchecked against measurements", "r²SCAN": -0.94, "RPBE": -1.07, "PBEsol": -0.91}, {"member": "bare Mo(110)", "note": "2p3/2 of Si in SiH3(NSi2H6), bonded to 3 H and N, and to 2 Mo of the surface; only 1 of the 3 such atoms; counted from free SiH3(NSi2H6)'s Si bonded to 3 H and N; its own record has a doubt; its sort is unchecked against measurements", "r²SCAN": -2.07, "RPBE": -2.18, "PBEsol": -1.91}, {"member": "Mo(110), with half a layer of O in threefold hollows (2×1)", "note": "2p3/2 of Si in SiH3(NSi2H6), bonded to 3 H and N; the mean of 1 at -0.78 and 2 at -1.00 in r²SCAN; counted from free SiH3(NSi2H6)'s Si bonded to 3 H and N; its sort is unchecked against measurements", "r²SCAN": -0.93, "RPBE": -1.06, "PBEsol": -0.95}, {"member": "bare W(110)", "note": "2p3/2 of Si in SiH3(NSi2H6), bonded to 3 H and N, and to 2 W of the surface; only 1 of the 3 such atoms; counted from free SiH3(NSi2H6)'s Si bonded to 3 H and N; its own record has a doubt; its sort is unchecked against measurements", "r²SCAN": -1.73, "RPBE": -1.89, "PBEsol": -1.69}, {"member": "bare TiN(100)", "note": "2p3/2 of Si in SiH3(NSi2H6), bonded to 3 H and N, and to N of the surface; counted from free SiH3(NSi2H6)'s Si bonded to 3 H and N; its sort is unchecked against measurements", "r²SCAN": -2.6, "RPBE": -2.75, "PBEsol": -2.58}, {"member": "hydroxylated monoclinic HfO₂(-111), with 2.3 terminal OH and 2.3 bridging OH per nm²", "note": "2p3/2 of Si in SiH3(NSi2H6), bonded to 3 H and N, and to 2 O of the surface; counted from free SiH3(NSi2H6)'s Si bonded to 3 H and N; its sort is unchecked against measurements", "r²SCAN": -1.25, "HSE06": -1.17, "PBEsol": -1.34}], "agreement": {"margin": 0.1, "all methods": {"on_each_member's_sign": {"agree": 8, "disagree": 0}, "on_each_pair's_order": {"agree": 25, "disagree": 0, "too_close_to_tell": 3}}, "PBEsol against r²SCAN": {"on_each_member's_sign": {"agree": 8, "disagree": 0}, "on_each_pair's_order": {"agree": 25, "disagree": 0, "too_close_to_tell": 3}, "mean_difference": 0.04, "mean_absolute_difference_as_percent_of_the_mean_size": 4.3, "mean_absolute_difference_in_changes_between_members_as_percent_of_their_mean_size": 13.3}, "RPBE against r²SCAN": {"on_each_member's_sign": {"agree": 7, "disagree": 0}, "on_each_pair's_order": {"agree": 19, "disagree": 0, "too_close_to_tell": 2}, "mean_difference": -0.149, "mean_absolute_difference_as_percent_of_the_mean_size": 9.1, "mean_absolute_difference_in_changes_between_members_as_percent_of_their_mean_size": 4.5}}}, {"quantity": "N 1s binding energy from the Fermi level, in eV", "methods_and_checks": ["Plane-wave PAW DFT in VASP 6.6.1, as the difference of total energies with and without a core hole, corrected on a surface for the hole's periodic images. Each functional takes the same structure, which r²SCAN+rVV10 in our DFT code relaxed, mostly from a learned potential's proposal. Each element's binding energies are tied to one measured line, so the functionals' agreement on their size shows little, and it's their changes between members that test them. The runs have a frozen core, and on our test molecules r²SCAN's 2p shifts of Al, Si, P and S were on average 6 to 7% larger than all-electron PySCF's, by up to 0.6 eV, and some metals' were off by as large a share or more. A small shift whose initial- and final-state parts nearly cancel can be off by a larger one. A member with unlike atoms of an element gives the sort that its note names. Unless the quantity names an element, that atom can be of another element from one member to the next, as the one that binds comes first. Outside metals each face has its own zero, its vacuum level, so a change of binding energy between faces includes that of their potentials, and spectra wouldn't show it as it stands. Members can differ in their site and coverage, and their own records have the known errors."], "members": [{"member": "bare Cu(111)", "note": "1s of N in SiH3(NSi2H6), bonded to 3 Si, and to Cu of the surface; its sort is unchecked against measurements", "r²SCAN": 397.83, "RPBE": 397.82, "PBEsol": 397.94}, {"member": "bare Co(0001)", "note": "1s of N in SiH3(NSi2H6), bonded to 3 Si, and to Co of the surface; its sort is unchecked against measurements", "r²SCAN": 397.3, "RPBE": 397.31, "PBEsol": 397.46}, {"member": "Ru(0001), with a quarter layer of O in hcp hollows (2×2)", "note": "1s of N in SiH3(NSi2H6), bonded to 3 Si; its sort is unchecked against measurements", "r²SCAN": 397.72, "RPBE": 397.73, "PBEsol": 397.82}, {"member": "bare Mo(110)", "note": "1s of N in SiH3(NSi2H6), bonded to 3 Si, and to Mo of the surface; its own record has a doubt; its sort is unchecked against measurements", "r²SCAN": 397.37, "RPBE": 397.4, "PBEsol": 397.58}, {"member": "Mo(110), with half a layer of O in threefold hollows (2×1)", "note": "1s of N in SiH3(NSi2H6), bonded to 3 Si; its sort is unchecked against measurements", "r²SCAN": 398.12, "RPBE": 398.11, "PBEsol": 398.16}, {"member": "bare W(110)", "note": "1s of N in SiH3(NSi2H6), bonded to 3 Si, and to W of the surface; its own record has a doubt; its sort is unchecked against measurements", "r²SCAN": 397.4, "RPBE": 397.43, "PBEsol": 397.61}, {"member": "bare TiN(100)", "note": "1s of N in SiH3(NSi2H6), bonded to 3 Si, and to Ti of the surface; its sort is unchecked against measurements", "r²SCAN": 399.13, "RPBE": 398.98, "PBEsol": 399.08}], "agreement": {"margin": 0.1, "all methods": {"on_each_member's_sign": {"agree": 7, "disagree": 0}, "on_each_pair's_order": {"agree": 17, "disagree": 0, "too_close_to_tell": 4}}, "RPBE against r²SCAN": {"on_each_member's_sign": {"agree": 7, "disagree": 0}, "on_each_pair's_order": {"agree": 17, "disagree": 0, "too_close_to_tell": 4}, "mean_difference": -0.0129, "mean_absolute_difference_as_percent_of_the_mean_size": 0.0, "mean_absolute_difference_in_changes_between_members_as_percent_of_their_mean_size": 8.6}, "PBEsol against r²SCAN": {"on_each_member's_sign": {"agree": 7, "disagree": 0}, "on_each_pair's_order": {"agree": 18, "disagree": 0, "too_close_to_tell": 3}, "mean_difference": 0.111, "mean_absolute_difference_as_percent_of_the_mean_size": 0.0, "mean_absolute_difference_in_changes_between_members_as_percent_of_their_mean_size": 15.9}}}, {"quantity": "shift from free SiH3(NSi2H6)'s N bonded to 3 Si, in eV", "methods_and_checks": ["Plane-wave PAW DFT in VASP 6.6.1, as the difference of total energies with and without a core hole, corrected on a surface for the hole's periodic images. Each functional takes the same structure, which r²SCAN+rVV10 in our DFT code relaxed, mostly from a learned potential's proposal. Each element's binding energies are tied to one measured line, so the functionals' agreement on their size shows little, and it's their changes between members that test them. The runs have a frozen core, and on our test molecules r²SCAN's 2p shifts of Al, Si, P and S were on average 6 to 7% larger than all-electron PySCF's, by up to 0.6 eV, and some metals' were off by as large a share or more. A small shift whose initial- and final-state parts nearly cancel can be off by a larger one. A member with unlike atoms of an element gives the sort that its note names. Unless the quantity names an element, that atom can be of another element from one member to the next, as the one that binds comes first. Outside metals each face has its own zero, its vacuum level, so a change of binding energy between faces includes that of their potentials, and spectra wouldn't show it as it stands. Members can differ in their site and coverage, and their own records have the known errors."], "members": [{"member": "bare Cu(111)", "note": "1s of N in SiH3(NSi2H6), bonded to 3 Si, and to Cu of the surface; counted from free SiH3(NSi2H6)'s N bonded to 3 Si; its sort is unchecked against measurements", "r²SCAN": -1.19, "RPBE": -1.37, "PBEsol": -1.14}, {"member": "bare Co(0001)", "note": "1s of N in SiH3(NSi2H6), bonded to 3 Si, and to Co of the surface; counted from free SiH3(NSi2H6)'s N bonded to 3 Si; its sort is unchecked against measurements", "r²SCAN": -1.55, "RPBE": -1.71, "PBEsol": -1.44}, {"member": "Ru(0001), with a quarter layer of O in hcp hollows (2×2)", "note": "1s of N in SiH3(NSi2H6), bonded to 3 Si; counted from free SiH3(NSi2H6)'s N bonded to 3 Si; its sort is unchecked against measurements", "r²SCAN": -0.93, "RPBE": -1.05, "PBEsol": -0.89}, {"member": "bare Mo(110)", "note": "1s of N in SiH3(NSi2H6), bonded to 3 Si, and to Mo of the surface; counted from free SiH3(NSi2H6)'s N bonded to 3 Si; its own record has a doubt; its sort is unchecked against measurements", "r²SCAN": -1.87, "RPBE": -1.95, "PBEsol": -1.69}, {"member": "Mo(110), with half a layer of O in threefold hollows (2×1)", "note": "1s of N in SiH3(NSi2H6), bonded to 3 Si; counted from free SiH3(NSi2H6)'s N bonded to 3 Si; its sort is unchecked against measurements", "r²SCAN": -0.66, "RPBE": -0.79, "PBEsol": -0.69}, {"member": "bare W(110)", "note": "1s of N in SiH3(NSi2H6), bonded to 3 Si, and to W of the surface; counted from free SiH3(NSi2H6)'s N bonded to 3 Si; its own record has a doubt; its sort is unchecked against measurements", "r²SCAN": -1.56, "RPBE": -1.68, "PBEsol": -1.49}, {"member": "bare TiN(100)", "note": "1s of N in SiH3(NSi2H6), bonded to 3 Si, and to Ti of the surface; counted from free SiH3(NSi2H6)'s N bonded to 3 Si; its sort is unchecked against measurements", "r²SCAN": -2.03, "RPBE": -2.19, "PBEsol": -2.02}, {"member": "hydroxylated monoclinic HfO₂(-111), with 2.3 terminal OH and 2.3 bridging OH per nm²", "note": "1s of N in SiH3(NSi2H6), bonded to 3 Si, and to Hf of the surface; counted from free SiH3(NSi2H6)'s N bonded to 3 Si; its sort is unchecked against measurements", "r²SCAN": -1.53, "HSE06": -1.47, "PBEsol": -1.53}], "agreement": {"margin": 0.1, "all methods": {"on_each_member's_sign": {"agree": 8, "disagree": 0}, "on_each_pair's_order": {"agree": 25, "disagree": 0, "too_close_to_tell": 3}}, "PBEsol against r²SCAN": {"on_each_member's_sign": {"agree": 8, "disagree": 0}, "on_each_pair's_order": {"agree": 25, "disagree": 0, "too_close_to_tell": 3}, "mean_difference": 0.0538, "mean_absolute_difference_as_percent_of_the_mean_size": 4.3, "mean_absolute_difference_in_changes_between_members_as_percent_of_their_mean_size": 14.3}, "RPBE against r²SCAN": {"on_each_member's_sign": {"agree": 7, "disagree": 0}, "on_each_pair's_order": {"agree": 20, "disagree": 0, "too_close_to_tell": 1}, "mean_difference": -0.136, "mean_absolute_difference_as_percent_of_the_mean_size": 9.7, "mean_absolute_difference_in_changes_between_members_as_percent_of_their_mean_size": 6.6}}}, {"quantity": "shift from the substrate's own line, of a surface atom that the species has changed, in eV", "methods_and_checks": ["Plane-wave PAW DFT in VASP 6.6.1, as the difference of total energies with and without a core hole, corrected on a surface for the hole's periodic images. Each functional takes the same structure, which r²SCAN+rVV10 in our DFT code relaxed, mostly from a learned potential's proposal. Each element's binding energies are tied to one measured line, so the functionals' agreement on their size shows little, and it's their changes between members that test them. The runs have a frozen core, and on our test molecules r²SCAN's 2p shifts of Al, Si, P and S were on average 6 to 7% larger than all-electron PySCF's, by up to 0.6 eV, and some metals' were off by as large a share or more. A small shift whose initial- and final-state parts nearly cancel can be off by a larger one. A member with unlike atoms of an element gives the sort that its note names. Unless the quantity names an element, that atom can be of another element from one member to the next, as the one that binds comes first. Outside metals each face has its own zero, its vacuum level, so a change of binding energy between faces includes that of their potentials, and spectra wouldn't show it as it stands. Members can differ in their site and coverage, and their own records have the known errors."], "members": [{"member": "bare Cu(111)", "note": "2p3/2 of surface Cu bonded to 9 Cu, and to N and 2 Si of the species; its sort is unchecked against measurements", "r²SCAN": 0.02, "RPBE": 0.01, "PBEsol": 0.01}, {"member": "bare Co(0001)", "note": "2p3/2 of surface Co bonded to 9 Co, and to N and 2 Si of the species; its own record has a doubt; its sort is unchecked against measurements", "r²SCAN": 0.04, "RPBE": -0.08, "PBEsol": -0.09}, {"member": "Ru(0001), with a quarter layer of O in hcp hollows (2×2)", "note": "3d5/2 of surface Ru bonded to H and 9 Ru; its sort is unchecked against measurements", "r²SCAN": -0.39, "RPBE": -0.37, "PBEsol": -0.34}, {"member": "bare Mo(110)", "note": "3d5/2 of surface Mo bonded to 10 Mo, and to N of the species; its own record has a doubt; its sort is unchecked against measurements", "r²SCAN": -0.07, "RPBE": -0.08, "PBEsol": -0.08}, {"member": "Mo(110), with half a layer of O in threefold hollows (2×1)", "note": "3d5/2 of surface Mo bonded to H, O and 10 Mo; its sort is unchecked against measurements", "r²SCAN": 0.12, "RPBE": 0.09, "PBEsol": 0.09}, {"member": "bare W(110)", "note": "4f7/2 of surface W bonded to 10 W, and to N of the species; its own record has a doubt; its sort is unchecked against measurements", "r²SCAN": -0.09, "RPBE": -0.09, "PBEsol": -0.09}, {"member": "bare TiN(100)", "note": "2p3/2 of surface Ti bonded to 5 N, and to N of the species; its sort is unchecked against measurements", "r²SCAN": -0.09, "RPBE": -0.09, "PBEsol": -0.09}, {"member": "hydroxylated monoclinic HfO₂(-111), with 2.3 terminal OH and 2.3 bridging OH per nm²", "note": "4f7/2 of surface Hf bonded to 6 O, and to N of the species; its sort is unchecked against measurements", "r²SCAN": 0.02, "HSE06": 0.02, "PBEsol": 0.01}], "agreement": {"margin": 0.1, "all methods": {"on_each_member's_sign": {"agree": 1, "disagree": 0, "too_close_to_tell": 7}, "on_each_pair's_order": {"agree": 10, "disagree": 0, "too_close_to_tell": 18}}, "PBEsol against r²SCAN": {"on_each_member's_sign": {"agree": 1, "disagree": 0, "too_close_to_tell": 7}, "on_each_pair's_order": {"agree": 10, "disagree": 0, "too_close_to_tell": 18}, "mean_difference": -0.0175, "mean_absolute_difference_as_percent_of_the_mean_size": 28.6, "mean_absolute_difference_in_changes_between_members_as_percent_of_their_mean_size": 31.0}, "RPBE against r²SCAN": {"on_each_member's_sign": {"agree": 1, "disagree": 0, "too_close_to_tell": 6}, "on_each_pair's_order": {"agree": 9, "disagree": 0, "too_close_to_tell": 12}, "mean_difference": -0.0214, "mean_absolute_difference_as_percent_of_the_mean_size": 23.2, "mean_absolute_difference_in_changes_between_members_as_percent_of_their_mean_size": 25.8}}}]}